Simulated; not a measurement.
{"formula": "RbAuTlSb", "space_group": "Amm2", "property": "band gap", "method": {"name": "HSE06, without phonons or spin–orbit coupling, but for the values that name the coupling", "program": "dft", "known_error": "In our tests HSE06 closed several narrow gaps, of up to 0.3 eV, and an optical one of 0.75 eV. A zero can also be false where the real crystal has a lower symmetry."}, "structure": {"cell": {"a": 6.693, "b": 10.82, "c": 7.193}, "sites": [["Rb", "4d", 0, 0.1722, 0], ["Au", "4c", 0.2804, 0, 0.3205], ["Tl", "4e", 0.5, 0.1667, 0.6126], ["Sb", "2a", 0, 0, 0.5771], ["Sb", "2b", 0.5, 0, 0.0061]], "relaxed_in": "r²SCAN+rVV10", "starting_structure": "a calculated one from the Open Quantum Materials Database"}, "values": {"band_gap_eV": 0.0, "band_gap_with_spin_orbit_eV": 0.0}, "ground_state": {"method": "r²SCAN+rVV10", "program": "dft", "energy_above_hull_meV_per_atom": 75, "band_gap_eV": 0.0, "band_gap_with_spin_orbit_eV": 0.0, "magnetic_order": "none"}, "notes_on_the_results": {"notes": ["When HSE06 is made self-consistent with spin–orbit coupling, any gap is still under 0.05 eV."]}, "run_times": {"this_property": ["HSE06 single point with band energies (8 atoms, 64 k-points, bands at 3 k-points): 40 s on 16 vCPUs (Intel Xeon).", "HSE06+SOC single point (8 atoms, 64 k-points): 2.7 min on 16 vCPUs (Intel Xeon).", "Together these used 54 vCPU-minutes."]}}